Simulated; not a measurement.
{"formula": "NiTeO4", "space_group": "P2_1/c", "property": "lattice thermal conductivity", "of": {"temperature_K": 300}, "method": {"name": "the phonons' Boltzmann equation with three-phonon, four-phonon and isotope scattering but none by spins, and wave-like tunnelling between branches, on forces from r²SCAN+U", "program": "The DFT code, phono3py 4.13 and FourPhonon 1.3, with our own scripts for the force constants", "known_error": "In our test of r²SCAN near 300 K on 44 crystals that are bonded in three dimensions, it lay typically 13% above single crystals' measured values and 50% above polycrystals', and one in ten was off by a factor of 2. None of those was a metal or a magnet, or held hydrogen."}, "notes": ["The conductivity is a mean over directions, for the perfect lattice as it is at 0 K, whether or not that survives to this temperature.", "The force constants were fitted to the forces in 58 randomly displaced supercells, with Born charges found by perturbation theory with PBEsol+U, on the crystal as relaxed in that, with a U of 6.2 eV on Ni.", "The forces are those of the antiferromagnetic state that was calculated, at 0 K. Heat that the spins carry is left out, and so is their scattering of phonons. That scattering would lower the lattice's part, above all where the spins are disordered. In our test at 300 K, MnF₂, MnO and MnTe, and NiO and Fe₂O₃ with a U, came out at 0.7 to 1.4 times their measured conductivities, but Cr₂O₃ at 3.4 times.", "The strongest bonds set the cubic forces' share, which says little of a loosely held atom.", "The carriers' medians are weighted by the heat that each mode carries, and that of the free path needn't be the product of the other two. These medians follow whichever modes still carry the heat, so more scattering can raise them.", "Branches are counted from the lowest at each wavevector.", "The phonons' mesh has 729 wavevectors, and a listed mode's share of the heat is that of all its equivalent wavevectors together. The modes nearest Γ also stand for the longer waves that the mesh misses, so their shares, and those of the lowest frequencies, depend on the mesh.", "Tunnelling between branches is in the conductivity, and is left out of the shares of the heat and of the medians.", "The grains' walls are taken to scatter every phonon. The values by axis within one grain include tunnelling.", "The crystal is taken as perfectly ordered, and any mixing of its elements on one kind of site, as in a solid solution, would usually lower the conductivity, and greatly if their masses differ widely.", "An element's sites are numbered in the order in which the structure lists them.", "The heat capacity and the diffusivity too are the vibrations' alone.", "Wavevectors q are in the reciprocal axes of the conventional cell.", "The values leave out spin–orbit coupling.", "The remaining notes are on the crystal's structure and ground state.", "In our tests on oxides of divalent Mn or Ni, the gap in r²SCAN with a U was mostly too narrow, by up to 1.8 eV.", "r²SCAN+U can choose the wrong magnetic order, or give one to a crystal that really has none."], "values": {"conductivity_W_per_m_K": 20, "conductivity_by_axis_W_per_m_K": {"a": 16, "b": 17, "c": 24}, "principal_conductivities_W_per_m_K": [16, 17, 26], "isotopically_pure_conductivity_W_per_m_K": 20, "conductivity_in_100_nm_grains_W_per_m_K": 12, "conductivity_by_axis_within_one_100_nm_grain_W_per_m_K": {"a": 9.2, "b": 11, "c": 14}, "frequency_below_which_heat_is_carried_in_100_nm_grains_cm-1": {"50%": 114, "90%": 229}, "percent_of_heat_by_the_lowest_three_branches_in_100_nm_grains": 69, "lattice_thermal_diffusivity_mm2_per_s": 7.1, "isochoric_heat_capacity_MJ_per_m3_K": 2.76, "heat_carriers": {"median_free_path_nm": 57, "median_speed_km_per_s": 3.7, "median_lifetime_ps": 15, "percent_of_heat_capacity_that_carries_half_the_heat": 1.7}, "frequency_below_which_heat_is_carried_cm-1": {"50%": 92, "90%": 200}, "percent_of_heat_by_frequency_cm-1": {"0 to 50": 18, "50 to 100": 38, "100 to 150": 27, "150 to 200": 8, "200 to 250": 5, "250 to 300": 2, "over 300": 3}, "percent_of_heat_by_branch": {"1": 34, "2": 24, "3": 22, "4": 3, "5": 1, "6": 2, "7 to 36": 13}, "modes_that_carry_the_most_heat": [{"branch": 3, "at": "q = (0, 0, 1/9)", "equivalent_wavevectors": 2, "frequency_cm-1": 55, "speed_km_per_s": 7.5, "lifetime_ps": 66, "percent_of_heat": 2.8}, {"branch": 3, "at": "q = (1/9, 0, 0)", "equivalent_wavevectors": 2, "frequency_cm-1": 52, "speed_km_per_s": 7.2, "lifetime_ps": 54, "percent_of_heat": 2.1}, {"branch": 1, "at": "q = (1/9, 1/9, 0)", "equivalent_wavevectors": 4, "frequency_cm-1": 37, "speed_km_per_s": 4.0, "lifetime_ps": 73, "percent_of_heat": 1.7}, {"branch": 3, "at": "q = (0, 1/9, 1/9)", "equivalent_wavevectors": 4, "frequency_cm-1": 78, "speed_km_per_s": 7.1, "lifetime_ps": 23, "percent_of_heat": 1.6}, {"branch": 1, "at": "q = (1/9, 0, −1/9)", "equivalent_wavevectors": 2, "frequency_cm-1": 31, "speed_km_per_s": 4.0, "lifetime_ps": 110, "percent_of_heat": 1.3}, {"branch": 2, "at": "q = (0, 0, 1/9)", "equivalent_wavevectors": 2, "frequency_cm-1": 34, "speed_km_per_s": 4.8, "lifetime_ps": 75, "percent_of_heat": 1.3}, {"branch": 1, "at": "q = (0, 0, 1/9)", "equivalent_wavevectors": 2, "frequency_cm-1": 29, "speed_km_per_s": 4.0, "lifetime_ps": 110, "percent_of_heat": 1.2}, {"branch": 1, "at": "q = (1/9, 1/9, −1/9)", "equivalent_wavevectors": 4, "frequency_cm-1": 28, "speed_km_per_s": 2.6, "lifetime_ps": 120, "percent_of_heat": 1.2}], "heat_capacity_weighted_anharmonic_linewidth_percent_of_frequency": 0.91, "cubic_forces_at_classical_thermal_displacements_percent_of_harmonic": 13, "four_phonon_percent_of_heat_carrying_phonons_scattering": 4, "tunnelling_percent_of_conductivity": 1}, "structure": {"cell": {"a": 5.547, "b": 4.662, "c": 5.568, "beta": 113.33}, "sites": [["Ni", "2a", 0, 0, 0], ["Te", "2d", 0.5, 0, 0.5], ["O", "4e", 0.1748, 0.1823, 0.3617], ["O", "4e", 0.3518, 0.7187, 0.6706]], "relaxed_in": "r²SCAN+U (U = 2.4 eV on Ni)", "starting_structure": "a calculated one from the Materials Project"}, "ground_state": {"method": "r²SCAN+U", "program": "dft", "energy_above_hull_meV_per_atom": 0, "magnetic_order": "antiferromagnetic"}, "notes_on_the_results": {"notes": ["The direction of the lowest principal value lies along a.", "The conductivity would be 4% higher without four-phonon scattering, and 1% higher in the relaxation-time approximation.", "Our own correction for the longest sound waves, which phono3py's mesh samples poorly, gives 10% of the conductivity.", "By the fitted force constants, the lowest optical mode at Γ is 114 cm⁻¹, with 100% of its kinetic energy on O (71% on O2 and 29% on O1); and the lowest mode of the waves that double the cell, at q = (1/2, 0, 0), is 87 cm⁻¹, moving the atoms mostly along c, with 81% of its kinetic energy on Te and 19% on O (14% on O2). A mode can be low because its atoms are heavy, so these shares needn't show which atom is held most loosely.", "A separate calculation of its harmonic spectrum, by frozen waves, found no imaginary mode at its own wavevectors."]}, "run_times": {"this_property": ["Drawing of randomly displaced supercells: 1 s on 4 vCPUs (AMD EPYC).", "r²SCAN+U single point, 43 runs (spin-polarised): from 32 s (72 atoms, 12 k-points) to 3.9 min (120 atoms, 2×2×2 k-mesh) on 16 vCPUs, summing to 63 min.", "r²SCAN+U single point, 12 runs (spin-polarised): from 4 s (96 atoms, 2×2×2 k-mesh) to 7 s (120 atoms, 12 k-points) on one H100 GPU, summing to 57 s.", "r²SCAN+U single point, 7 runs (spin-polarised): from 97 s (96 atoms, 2×2×2 k-mesh) to 16 min (120 atoms, 6 k-points) on 4 vCPUs, summing to 36 min.", "PBEsol+U single point, 2 runs (24 atoms, spin-polarised): 18 s (32 k-points) and 35 s (150 k-points) on 4 vCPUs.", "PBEsol+U relaxation (24 atoms, 32 k-points, spin-polarised, 6 steps): 17 s on 4 vCPUs (AMD EPYC 9R45).", "PBEsol+U single point with band energies (24 atoms, 150 k-points, bands at 64 k-points, spin-polarised): 4 s on one H100 GPU.", "PBEsol+U single point with band energies (24 atoms, 150 k-points, bands at 5 k-points, spin-polarised): 63 s on 4 vCPUs (Intel Xeon Platinum 8488C).", "PBEsol+U DFPT permittivity and Born charges with their ground state (24 atoms, 105 k-points, 192-point k-mesh for the field's response in a reduced basis, spin-polarised): 8.4 min on 16 vCPUs (AMD EPYC).", "phono3py and FourPhonon, phonon Boltzmann transport with three-phonon scattering and randomly sampled four-phonon processes, after a fit of force constants to given forces (12 atoms, 729 three-phonon q-points): 6.1 min on 16 vCPUs (AMD EPYC).", "Together these used 23 vCPU-hours and 61 s of an H100."]}}